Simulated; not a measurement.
{"formula": "LaPd2SnBi", "space_group": "P4/nmm", "property": "relaxed structure and formation energy", "method": {"name": "r²SCAN", "program": "dft", "known_error": "On compounds other than oxides and halides in our tests, it missed measured formation enthalpies by 0.06 eV per atom and volumes by 1.6% on average. Its competing phases and elements may have used any of our builds. Put on one zero, their energies agreed within 0.13 meV per atom in nine of ten, but about one magnetic run in fifty ended in another state."}, "notes": ["A learned potential took the relaxation's first steps, and DFT finished it. No distortion of lower symmetry was looked for, except any that an order of spins or orbitals brings, so the crystal may be unstable against one.", "The values with spin–orbit coupling rest on a further run, with no atom moved. All the others leave it out. In our tests on four compounds of Pb, formation energies lay 0.12 eV per atom below measured enthalpies on average without the coupling, and 0.03 below with it.", "The hull is built from a list of measured and predicted phases of these elements, in the same method. Most of those were relaxed by a learned potential and then loosely by DFT, which in a few left the potential's cell as it was.", "In our tests the cohesive energies of 22 transition metals missed by 0.4 eV per atom on average, and a compound carries its elements' errors in proportion.", "Without spin–orbit coupling, which lowers free atoms of Tl, Pb, Bi and Po, the cohesive energy is too high.", "The states at the Fermi level are averaged over about 0.1 eV.", "A label such as Pd1 counts that element's sites, in the structure's order.", "Our list of phases has no other structure of this formula, so none was compared.", "r²SCAN puts grey tin, the reference for Sn, about 0.1 eV per atom too far below white tin, the metal (against the real difference in Mehl et al., arXiv:2010.07168). So a metal's formation energy can be about 0.1 eV too high for each Sn atom, as our fit to measured intermetallics also finds, with a wide scatter. That changes its energy above the hull only where elemental Sn is a competing phase."], "values": {"formation_energy_eV_per_atom": -0.802, "energy_above_hull_meV_per_atom": 61, "cohesive_energy_eV_per_atom": 4.34, "band_gap_eV": 0.0, "states_at_fermi_level_per_eV_per_atom": 0.39, "unenhanced_sommerfeld_coefficient_mJ_per_K2_per_mol_of_atoms": 0.92, "density_g_per_cm3": 9.56, "volume_Å3_per_atom": 23.61, "magnetic_order": "none", "formation_energy_with_spin_orbit_eV_per_atom": -0.774, "band_gap_with_spin_orbit_eV": 0.0, "states_at_fermi_level_with_spin_orbit_per_eV_per_atom": 0.4, "dimensions_of_bonding": 3, "is_polar": false, "nearest_neighbours_Å": {"Pd–Sn": 2.67, "Pd–Bi": 2.68, "La–Bi": 3.51}, "neighbours": {"La": "4 Bi at 3.51 Å, 8 Pd (4 at 3.54 and 4 at 3.61 Å) and 4 Sn at 3.62 Å [1 more Bi at 4.12 Å]", "Pd1": "4 Bi at 2.75 Å, 4 Pd at 3.29 Å and 4 La at 3.54 Å", "Pd2": "4 Sn at 2.67 Å, 1 Bi at 2.68 Å and 4 La at 3.61 Å", "Sn": "4 Pd at 2.67 Å, 4 Sn at 3.29 Å and 4 La at 3.62 Å", "Bi": "5 Pd (1 at 2.68 and 4 at 2.75 Å) and 4 La at 3.51 Å [1 more La at 4.12 Å]"}, "lowest_mixture_of_other_formulas": [{"formula": "LaPdBi", "space_group": "F-43m", "share_of_atoms": 0.6, "formation_energy_eV_per_atom": -1.103, "structure_is_from": "the Materials Project"}, {"formula": "PdSn", "space_group": "Pnma", "share_of_atoms": 0.4, "formation_energy_eV_per_atom": -0.503, "structure_is_from": "the Materials Project"}], "energy_above_that_mixture_meV_per_atom": 61}, "structure": {"origin_choice": 2, "cell": {"a": 4.659, "c": 10.877}, "sites": [["La", "2c", 0.25, 0.25, 0.2448], ["Pd", "2a", 0.75, 0.25, 0], ["Pd", "2c", 0.25, 0.25, 0.6195], ["Sn", "2b", 0.75, 0.25, 0.5], ["Bi", "2c", 0.25, 0.25, 0.8659]], "relaxed_in": "r²SCAN", "before_relaxation": {"source": "a calculated one from the Open Quantum Materials Database", "space_group": "P4/nmm", "origin_choice": 2, "cell": {"a": 4.647, "c": 10.986}, "sites": [["La", "2c", 0.25, 0.25, 0.2446], ["Pd", "2a", 0.75, 0.25, 0], ["Pd", "2c", 0.25, 0.25, 0.6217], ["Sn", "2b", 0.75, 0.25, 0.5], ["Bi", "2c", 0.25, 0.25, 0.8651]]}}, "notes_on_the_results": {"notes": ["The formation energy is relative to double hcp La, fcc Pd (ferromagnetic in r²SCAN, unlike the real metal; the moments lower that metal by about 10 meV per Pd atom), grey Sn and rhombohedral Bi.", "No lower state came from starting with parallel or opposed spins."]}, "run_times": {"relaxation_and_ground_state": ["The learned potential PET-MAD, first guess at the structure, which DFT may not use (10 atoms): 11 s on 4 vCPUs (AMD EPYC).", "r²SCAN single point, 9 runs: from 9 s (10 atoms, 128 k-points, light settings) to 32 s (20 atoms, 64 k-points, spin-polarised, light settings) on 4 vCPUs, summing to 2.9 min.", "r²SCAN single point, 2 runs (20 atoms, 64 k-points, spin-polarised, light settings): 13 to 17 s each on 16 vCPUs (AMD EPYC).", "r²SCAN relaxation (10 atoms, 192 k-points, 5 steps): 8 s on 16 vCPUs (AMD EPYC).", "r²SCAN single point with band energies (10 atoms, 196 k-points, bands at 111 k-points): 9 s on 16 vCPUs (AMD EPYC).", "r²SCAN single point with density of states (10 atoms, 147 k-points, 1,176-point k-mesh for the density of states): 10 s on 16 vCPUs (AMD EPYC).", "r²SCAN+SOC single point with density of states (10 atoms, 147 k-points, 1,176-point k-mesh for the density of states): 37 s on 16 vCPUs (AMD EPYC).", "Together these used 37 vCPU-minutes."]}}